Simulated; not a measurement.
{"series": "O (off-centre in a vacancy of Ni) paired with another guest in NiAl", "what_changes": "the other guest", "about": "These values are gathered from the members' own records, and the series may have further members that aren't given here. A pair of members is compared in the methods that have both. The methods disagree on it if two put it in opposite orders, each by more than any stated margin, and it's otherwise too close to tell if one is within that margin. Signs are counted likewise. A percentage is null where the mean size is within the margin. Agreement between methods doesn't show that they're right.", "quantities": [{"quantity": "the greatest binding energy among the forms calculated, positive where the two attract, in eV", "methods_and_checks": ["Plane-wave PAW DFT in VASP 6.6.1, at 0 K and with no zero-point energy, in one periodic supercell of the ideal crystal. The learned potential PET-MAD proposed starts, and r²SCAN relaxed them. PBEsol and RPBE are single points on those structures, scaled to each one's own volume, and might themselves prefer others. All three share r²SCAN's corrections for a denser k-mesh and for elastic images. Against five measured pairs of substitutional metals in Cu and Ag, r²SCAN's mean error is 0.03 eV (29%), and it missed our mark on their differences, so close members may be out of order. It binds six measured pairs with interstitial guests in Nb and Ta 8 to 80% too weakly, which met our mark for two interstitials, and missed it for an interstitial with a substitutional guest. Compounds haven't been checked. In three tests in Al and Cu, a larger cell moved r²SCAN's values by 0.001 to 0.08 eV (2 to 60%)."], "members": [{"member": "C (off-centre in a vacancy of Ni)", "note": "r²SCAN's are 2.73 Å apart. Its own record lists doubts.", "r²SCAN": 1.37, "PBEsol": 1.206, "RPBE": 1.219}, {"member": "Cl (in place of Ni)", "note": "r²SCAN's are 3.03 Å apart. Its own record lists doubts.", "r²SCAN": 0.684, "PBEsol": 0.482, "RPBE": 0.571}, {"member": "Cu (in place of Ni)", "note": "r²SCAN's are 2.06 Å apart. Its own record lists doubts.", "r²SCAN": 0.028, "PBEsol": 0.024, "RPBE": 0.039}, {"member": "F (off-centre in a vacancy of Ni)", "note": "r²SCAN's are 2.57 Å apart. Its own record lists doubts.", "r²SCAN": 1.189, "PBEsol": 1.05, "RPBE": 0.989}, {"member": "H (between the sites)", "note": "r²SCAN's are 2.43 Å apart. Its own record lists doubts.", "r²SCAN": 0.407, "PBEsol": 0.358, "RPBE": 0.355}, {"member": "Mn (in place of Al)", "note": "r²SCAN's are 2.11 Å apart. Its own record lists doubts.", "r²SCAN": 0.152, "PBEsol": 0.085, "RPBE": 0.1}, {"member": "N (off-centre in a vacancy of Ni)", "note": "r²SCAN's are 2.72 Å apart. Its own record lists doubts.", "r²SCAN": 1.397, "PBEsol": 1.249, "RPBE": 1.236}, {"member": "O (off-centre in a vacancy of Ni)", "note": "r²SCAN's are 2.64 Å apart. Its own record lists doubts.", "r²SCAN": 1.344, "PBEsol": 1.196, "RPBE": 1.181}, {"member": "Ru (in place of Ni)", "note": "r²SCAN's are 4.15 Å apart. Its own record lists doubts.", "r²SCAN": 0.119, "PBEsol": 0.114, "RPBE": 0.106}, {"member": "Si (in place of Al)", "note": "r²SCAN's are 3.79 Å apart. Its own record lists doubts.", "r²SCAN": 0.055, "PBEsol": 0.053, "RPBE": 0.057}, {"member": "Ti (in place of Al)", "note": "r²SCAN's are 1.97 Å apart. Its own record lists doubts.", "r²SCAN": 0.551, "PBEsol": 0.525, "RPBE": 0.492}], "agreement": {"margin": 0.02, "all methods": {"on_each_member's_sign": {"agree": 11, "disagree": 0}, "on_each_pair's_order": {"agree": 50, "disagree": 2, "too_close_to_tell": 3}}, "PBEsol against r²SCAN": {"on_each_member's_sign": {"agree": 11, "disagree": 0}, "on_each_pair's_order": {"agree": 52, "disagree": 2, "too_close_to_tell": 1}, "mean_difference": -0.0867, "mean_absolute_difference_as_percent_of_the_mean_size": 13.1, "mean_absolute_difference_in_changes_between_members_as_percent_of_their_mean_size": 13.3}, "RPBE against r²SCAN": {"on_each_member's_sign": {"agree": 11, "disagree": 0}, "on_each_pair's_order": {"agree": 52, "disagree": 0, "too_close_to_tell": 3}, "mean_difference": -0.0865, "mean_absolute_difference_as_percent_of_the_mean_size": 13.4, "mean_absolute_difference_in_changes_between_members_as_percent_of_their_mean_size": 13.3}}}, {"quantity": "the binding energy of the closest form calculated (r²SCAN's lowest of any within 0.15 Å of the least distance), positive where the two attract, in eV", "methods_and_checks": ["Plane-wave PAW DFT in VASP 6.6.1, at 0 K and with no zero-point energy, in one periodic supercell of the ideal crystal. The learned potential PET-MAD proposed starts, and r²SCAN relaxed them. PBEsol and RPBE are single points on those structures, scaled to each one's own volume, and might themselves prefer others. All three share r²SCAN's corrections for a denser k-mesh and for elastic images. Against five measured pairs of substitutional metals in Cu and Ag, r²SCAN's mean error is 0.03 eV (29%), and it missed our mark on their differences, so close members may be out of order. It binds six measured pairs with interstitial guests in Nb and Ta 8 to 80% too weakly, which met our mark for two interstitials, and missed it for an interstitial with a substitutional guest. Compounds haven't been checked. In three tests in Al and Cu, a larger cell moved r²SCAN's values by 0.001 to 0.08 eV (2 to 60%)."], "members": [{"member": "C (off-centre in a vacancy of Ni)", "note": "r²SCAN's are 2.73 Å apart. Its own record lists doubts.", "r²SCAN": 1.37, "PBEsol": 1.206, "RPBE": 1.219}, {"member": "Cl (in place of Ni)", "note": "r²SCAN's are 2.65 Å apart. Its own record lists doubts.", "r²SCAN": 0.635, "PBEsol": 0.482, "RPBE": 0.523}, {"member": "Cu (in place of Ni)", "note": "r²SCAN's are 2.06 Å apart. Its own record lists doubts.", "r²SCAN": 0.028, "PBEsol": 0.024, "RPBE": 0.039}, {"member": "F (off-centre in a vacancy of Ni)", "note": "r²SCAN's are 2.40 Å apart. Its own record lists doubts.", "r²SCAN": 1.154, "PBEsol": 0.961, "RPBE": 0.975}, {"member": "H (between the sites)", "note": "r²SCAN's are 2.09 Å apart. Its own record lists doubts.", "r²SCAN": 0.256, "PBEsol": 0.197, "RPBE": 0.211}, {"member": "Mn (in place of Al)", "note": "r²SCAN's are 2.11 Å apart. Its own record lists doubts.", "r²SCAN": 0.152, "PBEsol": 0.085, "RPBE": 0.1}, {"member": "N (off-centre in a vacancy of Ni)", "note": "r²SCAN's are 2.43 Å apart. Its own record lists doubts.", "r²SCAN": 0.652, "PBEsol": 0.553, "RPBE": 0.601}, {"member": "O (off-centre in a vacancy of Ni)", "note": "r²SCAN's are 2.36 Å apart. Its own record lists doubts.", "r²SCAN": 0.827, "PBEsol": 0.7, "RPBE": 0.729}, {"member": "Ru (in place of Ni)", "note": "r²SCAN's are 3.37 Å apart. Its own record lists doubts.", "r²SCAN": 0.089, "PBEsol": 0.087, "RPBE": 0.084}, {"member": "Si (in place of Al)", "note": "r²SCAN's are 2.63 Å apart. Its own record lists doubts.", "r²SCAN": -0.271, "PBEsol": -0.291, "RPBE": -0.187}, {"member": "Ti (in place of Al)", "note": "r²SCAN's are 1.97 Å apart. Its own record lists doubts.", "r²SCAN": 0.551, "PBEsol": 0.525, "RPBE": 0.492}], "agreement": {"margin": 0.02, "all methods": {"on_each_member's_sign": {"agree": 11, "disagree": 0}, "on_each_pair's_order": {"agree": 52, "disagree": 1, "too_close_to_tell": 2}}, "PBEsol against r²SCAN": {"on_each_member's_sign": {"agree": 11, "disagree": 0}, "on_each_pair's_order": {"agree": 52, "disagree": 1, "too_close_to_tell": 2}, "mean_difference": -0.0831, "mean_absolute_difference_as_percent_of_the_mean_size": 15.3, "mean_absolute_difference_in_changes_between_members_as_percent_of_their_mean_size": 13.7}, "RPBE against r²SCAN": {"on_each_member's_sign": {"agree": 11, "disagree": 0}, "on_each_pair's_order": {"agree": 53, "disagree": 0, "too_close_to_tell": 2}, "mean_difference": -0.0597, "mean_absolute_difference_as_percent_of_the_mean_size": 14.2, "mean_absolute_difference_in_changes_between_members_as_percent_of_their_mean_size": 14.7}}}]}